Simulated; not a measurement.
{"formula": "LiGaSiO4", "space_group": "Pna2_1", "property": "large polarons", "method": {"name": "r²SCAN, by Fröhlich's model and Feynman's solution of it, from the band masses, the Born charges and the vibrations at Γ", "program": "dft", "known_error": "In our tests on six simple semiconductors and halides, the electrons' coupling lay within 20% of the value that follows from measurements in five (listed by Devreese, arXiv:cond-mat/0004497) and was half of it in CuCl (whose measured phonon we took from memory), and holes, edges of d or f bands and compounds of Pb, Bi or Po weren't tested."}, "notes": ["Masses are in electron masses, at the polar phonons' energy from each band edge, and α is the Fröhlich coupling. The model leaves out short-range forces, which can trap a carrier whatever its α.", "Here k is in the reciprocal vectors of the cell that is given.", "The remaining notes are on the crystal's structure and ground state.", "The gap in r²SCAN is typically 20 to 30% too narrow, by our tests."], "structure": {"cell": {"a": 10.106, "b": 6.632, "c": 4.965}, "sites": [["Li", "4a", 0.1486, 0.0096, 0], ["Ga", "4a", 0.1702, 0.5103, 0.0036], ["Si", "4a", 0.0925, 0.2701, 0.5047], ["O", "4a", 0.0651, 0.7333, 0.9389], ["O", "4a", 0.1194, 0.2796, 0.8285], ["O", "4a", 0.1592, 0.0627, 0.3914], ["O", "4a", 0.1682, 0.4613, 0.3678]], "relaxed_in": "r²SCAN", "starting_structure": "a calculated one from the Materials Cloud three-dimensional crystals database, as copied in the data set Massive Atomic Diversity"}, "values": {"electron_frohlich_coupling": 1.85, "electron_polaron_binding_meV": 152, "electron_polaron_mass_m_e": 0.69, "hole_frohlich_coupling": null, "hole_polaron_binding_meV": null, "hole_polaron_mass_m_e": null, "mean_longitudinal_polar_phonon_meV": 80}, "ground_state": {"method": "r²SCAN", "program": "dft", "energy_above_hull_meV_per_atom": 25, "magnetic_order": "none"}, "notes_on_the_results": {"notes": ["ε∞ is 2.64 and ε₀ is 5.52, and 1/ε∞ − 1/ε₀, as a mean over directions, is 0.198. The longitudinal polar modes that screen most lie between 39 and 130 meV. One mean stands for them only roughly.", "Electrons, at Γ: the conductivity mass is 0.48, and α uses ⟨√m⟩² = 0.49. Summed over the polar modes, α is 1.85, and with a mean phonon of 80 meV the length √(ħ/2mω) is 9.9 Å. The polaron is bound by 152 meV, and its mass is 0.69.", "Holes, at a point near k = (0.44, 0.5, 0.43): their bands are flat in some direction, so they have no mass, and the model doesn't apply.", "The remaining notes are on the crystal's structure and ground state.", "The crystal lies 25 meV per atom above another structure of this formula, a measured one (COD 8104244) in space group R3."]}, "run_times": {"this_property": ["r²SCAN DFPT Γ-point phonons, permittivity and Born charges with their ground state (28 atoms, 36 k-points, further k-points of its own for the field's response): 54 s on 16 vCPUs (AMD EPYC).", "r²SCAN single point with band energies, 2 runs (28 atoms, 36 k-points): 13 s (bands at 56 k-points) and 22 s (bands at 197 k-points) on 16 vCPUs (AMD EPYC).", "r²SCAN single point with band energies, 3 runs (28 atoms, 36 k-points): from 12 s (bands at 1 k-point) to 13 s (bands at 4 k-points) on 4 vCPUs (AMD EPYC), summing to 38 s.", "Together these used 26 vCPU-minutes."]}}